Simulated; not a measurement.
{"property": "adsorption energy", "adsorbate": "Pt(MeCp)Me3", "adsorbate_name": "trimethyl(methylcyclopentadienyl)platinum", "adsorbate_formula": "C9H16Pt", "surface": "bare hexagonal La₂O₃(0001)", "series": ["Adsorption of Pt(MeCp)Me3 on bare oxides, changing the oxide"], "definition": "The energy of the slab with one adsorbate, less those of the relaxed clean slab and the free adsorbate, so that a negative one means binding. It has no zero-point, thermal or spin–orbit term.", "method": "Plane-wave PAW DFT, with a dipole correction and Gaussian smearing of 0.01 eV, extrapolated to none. r²SCAN+rVV10 relaxed the slabs at a cutoff of 570 eV with the Γ point. rev-vdW-DF2, RPBE-D3, HSE06-D3 and ωB97M-V are self-consistent single points on those structures, at 510 eV (570 for ωB97M-V). D3 is the dftd3 library's, with zero damping for RPBE and Becke–Johnson damping for HSE06. The free adsorbate is in a box, at Γ, relaxed from a conformer that the learned potential OrbMol chose. The DFT code's cutoffs are the middle of a smooth edge, and its single points have its search for lower electronic states. The slab's runs have no spin, and that with the adsorbate was tested for a magnetic state.", "slab": "The slab was cut from the bulk crystal, with 2 layers of five planes, of which the lowest is held. Its back is bare and relaxed. Its cell has 54 O and 36 La, and one adsorbate on one side, which is 0.83 per nm².", "search": "The learned potential PET-MAD with D3 and another learned potential proposed poses from 240 starts and 48 further moves. DFT took a few steps in 14 trials, and went on to relax 4. The search was for the whole molecule, and didn't look for its reactions, whose products may lie much lower. A further search with PET-MAD, from 80 more starts, let the molecule's ligands slip on its metal, and DFT's trials include its best whole poses. Starts were put in contact, so a barrier may lie between the gas and a structure here.", "known_errors": "Against 25 measured energies of small molecules on bare MgO, TiO₂ and ZnO, r²SCAN+rVV10 passed our check. It missed them by 0.12 eV on average (20% of their mean), always binding too strongly, and changes between like cases by 0.08 eV (23%). The other methods' errors in the energies were 9% in rev-vdW-DF2, 17% in RPBE-D3, 24% in HSE06-D3 and 19% in ωB97M-V. None of those adsorbates had Pt, so this case counts as unchecked. In 76 adsorptions of molecules on silicon and, less often, its oxide and nitride, mostly weak ones, the mean differences from our values corrected to CCSD(T) were 8% (0.05 eV) for r²SCAN+rVV10, 10% for rev-vdW-DF2, 12% for ωB97M-V, 15% for RPBE-D3 and 17% for HSE06-D3. In 70 random cases, two searches that were at least as thorough as this one differed by over 0.05 eV in five (by up to 1.2 eV, or about 50%), and in a sixth only one of them found a minimum with the molecule whole. So a lower structure is missed in a few per cent or more. In 25 cases, 1.3 to 2 times the area moved the energy by 0.02 eV on average (1%), and 0.19 at most. In 27 cases on nine crystalline faces, a slab half as thick again moved it by 0.01 eV on average (1%) and 0.08 at most, but on rutile TiO₂(110) the thickness moved it by up to 0.3 eV (12%).", "adsorption_energy_eV": {"r²SCAN+rVV10": -0.81, "rev-vdW-DF2": -0.63, "RPBE-D3": -0.69, "HSE06-D3": -1.08, "ωB97M-V": -0.83}, "agreement": "The 5 functionals agree on the sign. They span 0.45 eV, or 56% of r²SCAN+rVV10's value.", "log10_of_the_desorption_rate_per_s": {"about": "Only an estimate, which takes the binding energy for the barrier. Its prefactor of 1e16 per second is assumed, and could be off by two or three powers of ten. Each 0.1 eV of error in the energy is about another, and r²SCAN+rVV10 mostly binds too strongly, so the true rate is probably higher, and may lie outside the range. A reaction may come first.", "150 °C": {"r²SCAN+rVV10": 6, "range_over_the_functionals": [3, 8]}, "300 °C": {"r²SCAN+rVV10": 9, "range_over_the_functionals": [7, 10]}}, "in_r²SCAN+rVV10": {"geometry": {"about": "A bond here is a distance within 0.4 Å of the sum of two covalent radii, or 0.3 Å with H, and a partial one within about 0.7 Å.", "binding": "Its C is near enough to the surface's La for a long or partial bond.", "bonds_to_the_surface": {"adsorbate C (which had bonds to 2 C, 1 H and 1 Pt) to surface La (which had bonds to 6 O)": {"ang": [3.31], "bond_index_ICOBI": [null]}}, "height_of_its_lowest_C_over_the_outermost_O_ang": 2.31, "its_most_changed_bonds_free_and_adsorbed_ang": {"Pt–C": [[2.349, 2.409], [2.327, 2.366], [2.332, 2.368], [2.328, 2.316]]}, "largest_move_in_the_slab_but_for_H_ang": {"O": 0.64}, "shortest_distance_to_its_periodic_images_ang": 6.37}, "parts_of_the_energy_eV": {"straining_the_slab": 0.22, "straining_the_adsorbate": 0.05, "between_its_periodic_images_without_the_slab": 0.0, "joining_the_two_in_those_shapes": -1.08}, "rVV10's_term_within_the_whole_eV": -0.51, "bader_charges_e": {"net_on_the_adsorbate's_atoms": 0.0, "at_its_closest_bonds_before_and_after": {"adsorbate C (which had bonds to 2 C, 1 H and 1 Pt)": [-0.12, -0.16], "surface La (which had bonds to 6 O)": [2.09, 2.07]}}, "dipole_of_the_free_adsorbate_debye": 1.8, "shift_of_the_vacuum_level_on_adsorption_eV": -0.19, "other_relaxed_structures": [{"binding": "Its C is near enough to the surface's La for a long or partial bond.", "closest_bonds": ["adsorbate C (which had bonds to 2 C, 1 H and 1 Pt) to surface La (which had bonds to 6 O), 3.23 Å"], "energy_from_the_same_zero_eV": -0.77}], "structure": {"about": "In Å, from the slab's nearest atom, with z along the outward normal.", "cell_ang": [[11.786, 0.0, 0.0], [-5.893, 10.207, 0.0], [0.0, 0.0, 31.0]], "adsorbate": ["Pt -1.98 3.70 4.33", "C -0.83 2.99 2.38", "C -1.98 2.15 2.48", "C -1.98 0.67 2.69", "C -3.13 2.99 2.38", "C -2.70 4.34 2.22", "C -1.28 4.35 2.22", "H 0.20 2.67 2.44", "H -1.94 0.42 3.76", "H -1.10 0.23 2.21", "H -2.88 0.23 2.27", "H -4.16 2.66 2.44", "H -3.34 5.21 2.11", "H -0.64 5.22 2.11", "C -1.99 2.29 5.82", "H -2.83 1.62 5.63", "H -2.09 2.72 6.81", "H -1.05 1.73 5.76", "C -3.37 4.68 5.48", "H -4.31 4.12 5.45", "H -3.52 5.67 5.06", "H -3.04 4.77 6.51", "C -0.59 4.69 5.46", "H -0.70 5.76 5.29", "H -0.70 4.47 6.52", "H 0.40 4.36 5.13"], "nearest_atoms_of_the_slab": ["O 0.00 0.00 0.00", "O -3.97 0.00 0.00", "O -0.04 6.80 0.01", "O -3.94 6.80 0.01", "O 1.95 3.39 0.01", "O -5.92 3.39 0.01", "O -1.99 3.38 -0.72", "La -4.03 2.23 -0.71", "La 0.05 2.23 -0.71", "La -1.99 5.74 -0.73", "La -1.99 -1.12 -0.65", "La -5.90 5.66 -0.66", "La 1.93 5.66 -0.66"]}}, "orbital_levels_from_the_vacuum_eV": {"about": "A thin slab's edges differ from a thick crystal's, and may be those of either face. An empty level within 1.2 eV of the vacuum is left out.", "r²SCAN+rVV10": {"clean_slab_over_the_whole_zone": {"highest_filled": -5.74, "lowest_empty": -1.34}, "free_adsorbate": {"highest_filled": -5.28}, "clean_slab_on_the_mesh": {"highest_filled": -5.81, "lowest_empty": -1.34}, "with_the_adsorbate_on_the_mesh": {"highest_filled": -5.54, "lowest_empty": -1.55, "shares_of_those_on_the_adsorbate": [0.07, 0.87]}}, "HSE06": {"clean_slab_over_the_whole_zone": {"highest_filled": -6.36}, "free_adsorbate": {"highest_filled": -5.83}, "clean_slab_on_the_mesh": {"highest_filled": -6.44}, "with_the_adsorbate_on_the_mesh": {"highest_filled": -6.2, "lowest_empty": -1.21, "shares_of_those_on_the_adsorbate": [0.33, 0.88]}}}, "runs_below": "They are those on the slab with its adsorbate, and any that ran out of memory. The references' had like inputs, and are left out with their warnings. The first steps were stopped after six on purpose, which the DFT code can call a failure.", "run_times": ["relaxations with a learned potential, and not DFT (116 atoms): 16 s on one shared H100.", "search for poses with the learned potential PET-MAD-S 1.6.0 and D3, 2 runs (116 atoms): 1,078 to 1,364 s each on 16 vCPUs (AMD EPYC, Intel Xeon).", "r²SCAN+rVV10 first steps from several poses in the DFT code, 4 runs (116 atoms): 329 to 893 s each on 8 vCPUs (AMD EPYC, Intel Xeon).", "r²SCAN+rVV10 relaxation, 4 runs (116 atoms): 59 to 562 s each on 8 vCPUs (AMD EPYC, Intel Xeon).", "r²SCAN+rVV10 single point, 2 runs (116 atoms): 431 to 976 s each on 8 vCPUs (Intel Xeon).", "rev-vdW-DF2 and RPBE single points (116 atoms): 199 s on 8 vCPUs (Intel Xeon).", "HSE06 single point (116 atoms): 883 s on 8 vCPUs (Intel Xeon).", "run in the DFT code that needed more memory: 1,167 s on 8 vCPUs (Intel Xeon).", "ωB97M-V single point (116 atoms): 1,907 s on 16 vCPUs (Intel Xeon)."]}